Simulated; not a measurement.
{"formula": "Ra2YCu2CoO7", "space_group": "Pmmm", "property": "magnetic ground state among collinear orders", "method": {"name": "r²SCAN+U (U = 2.3 eV on Co)", "program": "dft", "known_error": "On oxides and halides with a U in our tests, it told rightly whether a magnet has a net moment or is an antiferromagnet in 158 of 184, missed measured ordered moments by 0.3 μB on average, and gave an order to 10 of 11 that really have none."}, "notes": ["The moments are spins alone, and a site's is that within a sphere whose radius is about 0.4 of its atom's shortest bond.", "A label such as O4 counts that element's sites, in the structure's order.", "The values with spin–orbit coupling rest on a further run, with no atom moved and the spins started along c. All the others leave it out.", "Nearly all the compounds of Ra from which the hull is built are copies of like elements' compounds, so a missing competing phase is likelier than usual.", "r²SCAN binds monovalent Cu in oxides too weakly against divalent Cu and the metal, by about 0.1 eV for each Cu atom in our test against measurement. So it makes Cu₂O unstable against CuO and Cu, though the real one is stable."], "caution": "Some of these results are doubtful; see the notes after them.", "structure": {"cell": {"a": 3.88, "b": 3.879, "c": 12.103}, "sites": [["Ra", "2q", 0, 0, 0.312], ["Y", "1a", 0, 0, 0], ["Cu", "2t", 0.5, 0.5, 0.1297], ["Co", "1h", 0.5, 0.5, 0.5], ["O", "1d", 0.5, 0, 0.5], ["O", "2r", 0, 0.5, 0.1178], ["O", "2s", 0.5, 0, 0.117], ["O", "2t", 0.5, 0.5, 0.3517]], "relaxed_in": "r²SCAN+U (U = 2.3 eV on Co)", "starting_structure": "a guess, made by putting other elements into another crystal's structure, with its cell estimated from like compounds, by learned potentials and a fit to DFT's volumes"}, "values": {"magnetic_order": "antiferromagnetic", "kind_of_order_is_decided_in_this_method": true, "net_moment_μB_per_formula_unit": 0.0, "site_moments_μB": {"Cu": [0.49, -0.49], "Co": [1.7, -1.7], "O4": [0.07, -0.07]}, "with_spin_orbit": {"sizes_of_spin_moments_μB": {"Cu": 0.49, "Co": 1.69}}, "without_it_on_the_same_k_points": {"sizes_of_spin_moments_μB": {"Cu": 0.49, "Co": 1.7}}, "list_of_orders": [{"order": "the ground state's order (spins opposed in all of the Co–Co pairs at 3.86 Å, all at 3.89 Å and all at 12.11 Å)", "energy_meV_per_magnetic_atom": -59}, {"order": "spins opposed in all of the Co–Co pairs at 3.86 Å, all at 3.89 Å and none at 12.11 Å", "energy_meV_per_magnetic_atom": -44}, {"order": "spins opposed in all of the Co–Co pairs at 3.86 Å, none at 3.89 Å and none at 12.11 Å (no moment on Cu)", "energy_meV_per_magnetic_atom": -0.7}, {"order": "parallel spins (0.1 μB on Cu)", "energy_meV_per_magnetic_atom": 0}]}, "ground_state": {"method": "r²SCAN+U", "program": "dft", "energy_above_hull_meV_per_atom": 38}, "notes_on_the_results": {"notes": ["By their coarse meshes of k-points, the list's energies can be several meV off.", "Two compounds that might be among its lowest competing phases, Ra₁₄Y₇Cu₂₀O₄₂ (structure by analogy, space group P1, with 83 atoms in its primitive cell) and Ra₈Co₇O₂₁ (structure by analogy, space group Fdd2, with 72 atoms in its primitive cell), went uncalculated, so the energy above the hull may be too low.", "Spins are opposed in all of the Co–Co pairs at 3.88 Å and in none at 5.49 Å. The spins form alternating (111) layers, 2.7 Å apart. The pairs that O bridges at over 140° are Co–O–Co at 3.88 Å (180°), all opposed; and Cu–O–Cu at 3.88 Å (171 to 172°), all opposed.", "This is the lowest state found from 18 collinear starts. The list's distances and energies, per Co, are from rougher runs with fewer k-points, on the structure relaxed from parallel spins. With the two compared states relaxed and with the full k-points, this state lies 88 meV per Co below parallel spins. The list leaves out further states, from −50 up.", "The electrons with a U may settle in several states, and this is the lowest that a search found in this cell. The orbitals with a U have less symmetry than the starting structure, and the atoms were free to follow. A run that starts from free atoms' orbitals, with high parallel spins, ends instead in a metal. Before DFT's relaxation, which may have begun from a structure that a learned potential had relaxed, that lies 5 meV per atom above the lowest state that a search of the orbitals finds.", "The crystal has moments on Cu, which has no U, and in our tests on such compounds the gap in r²SCAN+U was typically a third of HSE06's."]}}